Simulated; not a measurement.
{"formula": "CaPd3", "space_group": "I4/mmm", "property": "electric field gradients and quadrupole couplings", "method": {"name": "r²SCAN", "program": "our DFT code", "known_error": "In our tests on 74 crystals, 83 quadrupole couplings of various elements lay typically 10% from the measured ones, and within 25% four times in five, though small ones can be far off."}, "notes": ["The gradients are for atoms at rest. Vzz is the tensor's principal value of largest size. A coupling is the size of eQVzz/h, for the isotope's tabulated quadrupole moment Q (Stone, IAEA, INDC(NDS)-0833, 2021). A site's number counts its element's sites in the structure's order."], "caution": "Some of these results are doubtful; see the notes after them.", "values": {"sites": {"Ca": {"Vzz_1e21_V_per_m2": 0.1, "asymmetry": 0.0, "Vzz_axis": "along c", "isotope": "43Ca", "quadrupole_coupling_size_MHz": 0.098, "highest_NQR_line_MHz": 0.021}, "Pd1": {"Vzz_1e21_V_per_m2": -8.65, "asymmetry": 0.38, "isotope": "105Pd", "quadrupole_coupling_size_MHz": 138, "highest_NQR_line_MHz": 40.4}, "Pd2": {"Vzz_1e21_V_per_m2": 3.74, "asymmetry": 0.0, "isotope": "105Pd", "quadrupole_coupling_size_MHz": 59.7, "highest_NQR_line_MHz": 17.9}, "Pd3": {"Vzz_1e21_V_per_m2": -7.35, "asymmetry": 0.0, "isotope": "105Pd", "quadrupole_coupling_size_MHz": 117, "highest_NQR_line_MHz": 35.2}}}, "structure": {"cell": {"a": 4.098, "c": 16.314}, "sites": [["Ca", "4e", 0, 0, 0.1232], ["Pd", "4c", 0, 0.5, 0], ["Pd", "4d", 0, 0.5, 0.25], ["Pd", "4e", 0, 0, 0.3741]], "relaxed_in": "r²SCAN", "starting_structure": "a guess, made by putting other elements into another crystal's structure, and relaxing or resizing it with learned potentials"}, "ground_state": {"method": "r²SCAN", "program": "our DFT code", "energy_above_hull_meV_per_atom": 64, "magnetic_order": "none"}, "notes_on_the_results": {"notes": ["The gradient at Pd1, Pd2 and Pd3 is what is left of large parts that cancel. In our repeats of gradients over 0.3 × 10²¹ V/m² that passed our other checks, our DFT code's and VASP's sizes differed by over a quarter at 3 of 36 sites of Pd and 12 of 55 of Pt.", "At Pd1, Pd2 and Pd3, a coarser mesh of k-points may change the gradient by up to a quarter, or by 0.04 × 10²¹ V/m² where it is small.", "The remaining notes are on the crystal's structure and ground state.", "The crystal lies 64 meV per atom above another structure of this formula, one built by analogy with a form of CaNi₃, in space group R-3m."]}, "run_times": {"this_property": ["Our DFT code, r²SCAN single point with electric field gradients (8 atoms, 3,087 k-points): 14 s on 16 vCPUs (Intel Xeon).", "Our DFT code, r²SCAN single point with electric field gradients (8 atoms, 1,600 k-points): 53 s on 4 vCPUs (Intel Xeon).", "Together these used 7.3 vCPU-minutes."]}}